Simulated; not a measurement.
{"kind": "a ferroelectric domain wall's energy and its barrier to moving", "material": "HfO₂", "phase": "the polar orthorhombic phase (Pca2₁), with its long axis a, its polar and spacer layers of oxygen stacked along b, and its polar axis c. Its non-polar parent is taken as the cubic fluorite", "condition": "a bulk crystal strained across its polar axis, by +1.5% along a and 0% along b, with c relaxed, as in a film", "wall": "180° wall on (010), with the tetragonal pattern reversed and the polar layers in register, which is locally Pbca", "domains": "B is A under the operation (a,b,−c) about a cation's site of the cubic fluorite. The tetragonal pattern is the oxygen columns' alternating shift along a.", "route": "As the wall moves, each oxygen stays within its own tetrahedron of cations. A layer at the wall can shear into the monoclinic phase, which may be lower, and isn't counted as a form of this wall.", "method": "Plane-wave PAW DFT at 0 K, with no applied field and no zero-point energy, in our DFT code, whose builds are named with the runs below. The main method is r²SCAN+rVV10, on whose forces the structures were relaxed. The periodic cell has 132 sites and two walls, and is 55 Å long. Its first two vectors are the single domain's, and its third was free, under that domain's own stress, so that the energies are enthalpies. The two domains were joined at a plane and relaxed, from 1 start. The learned potential PET-MAD then relaxed 15 shaken or shifted copies of one wall, and found no other low form that passed our tests, which bar a sheared one. The step is a climbing elastic band of 11 images, on which one wall moves by 5.02 Å to its next like place, everywhere at once. PET-MAD relaxed 4 starting paths, and DFT 2 of them, with steps that the potential proposed. The barrier counts from the wall's own form, and a band can pass a monoclinic layer that lies lower than its images show. For those starts and steps, a rough term for long-range electric fields was added to the potential. All that was done again in r²SCAN and PBEsol, each from its own relaxed crystal. The values in LDA and HSE06 are single points on the main method's structures, stretched to each one's own lattice, which tend to agree better than separate relaxations would. Our DFT code's energies are on a 4×4×1 k-mesh through Γ, where the relaxations had it shifted, at a cutoff of 540 eV (510 in HSE06). Its search for lower electronic states was on for each of those points, which were closed shells, without spin. A real wall moves far more easily, by small nuclei and with the help of heat.", "numerical_checks": "In a few early wurtzites and PbTiO₃, VASP's wall energies and barriers on the same structures lay within 3% of these. In 19 walls a search three times as wide changed no energy by over 0.1%, and lowered no barrier by over 3.4 mJ/m² (7%). In short cells of 17 wurtzites and PbTiO₃ the RPA's wall energies lay 3 to 14% over r²SCAN's, and its barriers within 9%. In AgI, CuI and CuBr its energies were 25 to 290% higher, and its barriers up to 41%. In nine fluorites its energies lay within 3%, but for the Pbca wall's, which were about 10 mJ/m² (35 to 71%) lower, and its barriers were up to 54% higher. In longer cells GaN's values moved by under 1%, and the energy and barrier of PbTiO₃'s 90° wall by 1.5 and 11%.", "series": ["The 180° wall on (010), with the tetragonal pattern reversed and the polar layers in register, which is locally Pbca, moving so that each oxygen stays within its own tetrahedron of cations, in bulk HfO₂ that is strained across its polar axis, changing the strain along a"], "lab_check": "No measured wall energy, barrier or binding energy was found for HfO₂ or ZrO₂, so these values are unchecked. Of the first twelve 180° walls calculated in Hf₀.₅Zr₀.₅O₂, the main method's lowest is the one that is locally Pbca, which is the one that has been imaged (PMC8814215). That is a weak test, since earlier calculations agree. A preprint's line scans find more La at two of HfO₂'s walls than in the domains (arXiv:2603.15041), and our mark, set beforehand, was that La paired with a vacancy binds by over 0.05 eV at more than half of the walls. It does so at four of the six that were calculated, one of them by only 0.07 eV, and the other two give no binding, since the vacancy hops. That too is weak, as it tests only a sign, and our rule for telling a hop was settled after those runs.", "wall_energy_mJ_per_m2": {"r²SCAN+rVV10": -21.4, "r²SCAN": -6.1, "PBEsol": -16.2, "LDA": -28.5, "HSE06": 1.1}, "barrier_to_one_step_mJ_per_m2": {"r²SCAN+rVV10": 699.7, "r²SCAN": 655.4, "PBEsol": 640.8, "LDA": 669.9, "HSE06": 635.8}, "agreement": "The methods disagree on the sign of the wall's energy, and span 104% of the largest value. The methods agree on the sign of the barrier, and span 9% of the largest value.", "frame": "The wall lies in the xy plane, with the domain A above it and B below, and a step moves it upwards, so that B grows. From the non-polar parent, A's cations are shifted against its anions towards +x, and B's towards −x, and at a 90° wall both towards +z as well. A row is a line of atoms along x.", "in_r²SCAN+rVV10": {"single_domain": {"lattice_Å": {"a": 5.31, "b": 5.018, "c": 5.023}, "tensile_stress_GPa": {"a": 5.3, "b": 1.7, "c": 0.0}, "change_of_polarisation_as_the_wall_passes_by_Berry_phases_µC_per_cm2": 102.2}, "expansion_across_the_wall_pm": -4, "offset_of_A's_cation_lattice_from_B's_along_x_and_y_pm": [-10, 0], "rows_across_the_wall": {"columns": "element, height above the wall (Å), shift along x (Å) from the middle of its four cations in the cubic parent", "rows": ["O -7.5 0.568", "O -7.5 0.570", "O -5.0 -0.007", "O -5.0 -0.007", "O -2.5 0.599", "O -2.5 0.610", "O 0.0 0.015", "O 0.0 -0.015", "O 2.5 -0.610", "O 2.5 -0.599", "O 5.0 0.007", "O 5.0 0.007", "O 7.5 -0.570", "O 7.5 -0.568"]}, "bonds_and_charges": {"about": "An ion's neighbours are the counter-ions within 1.27 times the mean of its three shortest bonds.", "in_a_domain": {"O": {"least_and_most_Bader_charge": [-1.37, -1.36]}, "Hf": {"ions_by_number_of_neighbours": {"7": 4}, "shortest_mean_longest_bond_Å": [2.03, 2.151, 2.261], "least_and_most_Bader_charge": [2.73, 2.73]}}, "within_2.9_Å_of_the_wall": {"O": {"least_and_most_Bader_charge": [-1.37, -1.36]}, "Hf": {"ions_by_number_of_neighbours": {"7": 4}, "shortest_mean_longest_bond_Å": [2.032, 2.149, 2.214], "least_and_most_Bader_charge": [2.73, 2.73]}}, "the_same_at_the_top_of_the_step": {"Hf": {"ions_by_number_of_neighbours": {"7": 4, "8": 2}, "shortest_mean_longest_bond_Å": [2.031, 2.179, 2.455], "least_and_most_Bader_charge": [2.72, 2.75]}, "O": {"least_and_most_Bader_charge": [-1.37, -1.35]}}}, "step": {"wall's_area_in_the_cell_Å2": 26.7, "images'_energies_meV": [0, 26, 160, 550, 1002, 1165, 27, 1164, 999, 532, 136, 25, 0], "share_of_the_step's_dipole_by_formal_charges": [0.0, 0.02, 0.06, 0.14, 0.24, 0.33, 0.5, 0.66, 0.76, 0.86, 0.95, 0.98, 1.0], "furthest_move": "O, by 1.79 Å", "order": "The cell's 2 moving rows go one after another.", "field_that_would_tilt_every_image_below_the_start_to_first_order_MV_per_cm": 49.0}}, "in_r²SCAN": {"lattice_Å": {"a": 5.325, "b": 5.03, "c": 5.04}, "tensile_stress_GPa": {"a": 5.0, "b": 1.5, "c": 0.0}, "change_of_polarisation_as_the_wall_passes_by_Berry_phases_µC_per_cm2": 97.2}, "in_PBEsol": {"lattice_Å": {"a": 5.307, "b": 5.018, "c": 5.02}, "tensile_stress_GPa": {"a": 5.1, "b": 1.6, "c": 0.0}, "change_of_polarisation_as_the_wall_passes_by_Berry_phases_µC_per_cm2": 102.9}, "band_edges": {"about": "On the k-mesh, with the potentials lined up in the middles of the domains.", "r²SCAN+rVV10": {"gap_of_a_single_domain_eV": 4.983, "gap_of_the_cell_with_walls_eV": 4.88, "shifts_of_its_valence_and_conduction_edges_eV": [-0.01, -0.11]}, "HSE06": {"gap_of_a_single_domain_eV": 6.113, "gap_of_the_cell_with_walls_eV": 6.008, "shifts_of_its_valence_and_conduction_edges_eV": [-0.01, -0.11]}}, "structure_in_r²SCAN+rVV10": {"about": "The atoms within 5.5 Å of the plane where the domains were joined, in Å.", "cell": [[5.023, 0.0, 0.0], [0.0, 5.31, 0.0], [0.0, 0.0, 55.12]], "atoms": ["O 1.300 1.421 -4.801", "O 3.812 1.234 -4.802", "O 1.300 4.078 -5.207", "O 3.811 3.886 -5.206", "Hf 0.053 2.835 -3.839", "Hf 2.565 -0.181 -3.839", "O 1.894 0.681 -2.117", "O 4.405 1.974 -2.117", "O 1.906 3.337 -2.879", "O 4.417 4.627 -2.879", "Hf 0.027 0.186 -1.154", "Hf 2.538 2.469 -1.153", "O 1.274 1.390 0.223", "O 3.785 1.265 0.223", "O 1.244 3.920 -0.227", "O 3.756 4.044 -0.227", "Hf -0.020 2.841 1.150", "Hf 2.492 -0.186 1.150", "O 0.612 1.972 2.875", "O 3.124 0.682 2.875", "O 0.624 4.628 2.113", "O 3.135 3.336 2.113", "Hf -0.047 0.180 3.835", "Hf 2.465 2.474 3.835", "O 1.218 1.231 5.203", "O 3.730 1.424 5.202", "O 1.218 3.889 4.797", "O 3.729 4.076 4.798"]}, "run_times": ["r²SCAN+rVV10 relaxation of the unit cell in our DFT code, with starts or steps proposed by the learned potential PET-MAD, and its Berry phases, 2 runs (12 atoms): 73 to 93 s each on 8 vCPUs (AMD EPYC).", "r²SCAN+rVV10 relaxations and elastic bands of a clean wall in our DFT code, with starts or steps proposed by the learned potential PET-MAD and a rough term for long-range fields (132 atoms): 14,499 s on 16 vCPUs (Intel Xeon 6975P-C).", "r²SCAN+rVV10 single points in our DFT code, with a search for lower electronic states (132 atoms): 1,052 s on 16 vCPUs (AMD EPYC).", "LDA relaxation of the unit cell in our DFT code, with starts or steps proposed by the learned potential PET-MAD, and its Berry phases, 2 runs (12 atoms): 55 to 76 s each on 8 vCPUs (AMD EPYC, Intel Xeon).", "LDA single points in our DFT code, with a search for lower electronic states (132 atoms): 369 s on 16 vCPUs (Intel Xeon).", "HSE06 relaxation of the unit cell in our DFT code, with starts or steps proposed by the learned potential PET-MAD, 2 runs (12 atoms): 63 to 88 s each on 8 vCPUs (AMD EPYC, Intel Xeon).", "HSE06 single points in our DFT code, with a search for lower electronic states (132 atoms): 173 s on one H100.", "r²SCAN relaxation of the unit cell in our DFT code, with starts or steps proposed by the learned potential PET-MAD, and its Berry phases, 2 runs (12 atoms): 61 to 126 s each on 8 vCPUs (AMD EPYC, Intel Xeon).", "r²SCAN relaxations and elastic bands of a clean wall in our DFT code, with starts or steps proposed by the learned potential PET-MAD and a rough term for long-range fields (132 atoms): 16,267 s on 16 vCPUs (AMD EPYC 9755).", "r²SCAN single points in our DFT code, with a search for lower electronic states (132 atoms): 1,988 s on 16 vCPUs (Intel Xeon).", "PBEsol relaxation of the unit cell in our DFT code, with starts or steps proposed by the learned potential PET-MAD, and its Berry phases, 2 runs (12 atoms): 63 to 94 s each on 8 vCPUs (AMD EPYC).", "PBEsol relaxations and elastic bands of a clean wall in our DFT code, with starts or steps proposed by the learned potential PET-MAD and a rough term for long-range fields, 2 runs (132 atoms): 9,212 to 18,208 s each on 16 vCPUs (AMD EPYC, Intel Xeon).", "PBEsol single points in our DFT code, with a search for lower electronic states (132 atoms): 609 s on 16 vCPUs (Intel Xeon)."]}